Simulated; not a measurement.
{"formula": "Y2W2C3", "space_group": "C2/m", "property": "plasma frequency and Fermi velocity", "method": {"name": "r²SCAN", "program": "The DFT code and BoltzTraP2 26.3.1", "known_error": "In our tests on 28 metals, its plasma frequencies missed the measured ones by 13% in the median and were mostly too high, most of all in the magnets Fe and FeSn, at 1.7 and 2.6 times the measured."}, "notes": ["BoltzTraP2 interpolated the bands from 1504 irreducible k-points. The sums over the Fermi surface are at 300 K, without spin–orbit coupling. The plasma frequency is Drude's, unscreened. All electrons are taken to have one mean free path λ, which isn't calculated. Correlations that make electrons heavier are left out."], "structure": {"cell": {"a": 11.831, "b": 3.317, "c": 5.721, "beta": 112.91}, "sites": [["Y", "4i", 0.3902, 0, 0.1811], ["W", "4i", 0.1558, 0, 0.3253], ["C", "2a", 0, 0, 0], ["C", "4i", 0.25, 0, 0.733]], "relaxed_in": "r²SCAN", "starting_structure": "a calculated one from the Open Quantum Materials Database"}, "values": {"plasma_frequency_eV": 3.11, "rms_fermi_velocity_1e5_m_per_s": 5.12, "resistivity_times_mean_free_path_1e-16_ohm_m2": 27.2, "lowest_plasma_frequency_eV": 2.38, "highest_plasma_frequency_eV": 3.54, "resistivity_times_mean_free_path_along_best_axis_1e-16_ohm_m2": 20.8, "resistivity_times_mean_free_path_along_worst_axis_1e-16_ohm_m2": 44.2}, "ground_state": {"method": "r²SCAN", "program": "dft", "energy_above_hull_meV_per_atom": 0, "magnetic_order": "none"}, "notes_on_the_results": {"notes": ["The plasma frequency is 3.54 eV at 19° from the normal to the bc plane, 3.28 along b and 2.38 at 19° from c, with a root mean square of 3.11. On their own k-mesh, these sums have 0.21 states per eV and atom at the Fermi level.", "The resistivity times λ is 20.8 × 10⁻¹⁶ Ω m² at 15° from the normal to the bc plane, 25.2 along b and 44.2 at 15° from c, with a harmonic mean of 27.2."]}, "run_times": {"this_property": ["r²SCAN single point with band energies, 5 runs (7 atoms, 432 k-points): from 9 s (bands at 214 k-points) to 17 s (bands at 1,504 k-points) on 16 vCPUs (AMD EPYC), summing to 55 s.", "BoltzTraP2, band interpolation and Boltzmann transport, 3 runs (7 atoms, 4 bands): from 4 s (214 irreducible k-points) to 11 s (1,504 irreducible k-points) on 4 vCPUs (AMD EPYC), summing to 21 s.", "Together these used 16 vCPU-minutes."]}}